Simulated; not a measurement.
{"step": "Hf(N(CH3)2)4* → Hf(CH3NCH2)(N(CH3)2)3* + H*", "face": "HfSi(210)", "about": "Part of a network of reactions for the thermal atomic layer deposition of HfSi on itself. The slab was cut from the crystal at rev-vdW-DF2's lattice (a = 6.878, b = 3.778, c = 5.234 Å), and is 6.0 Å thick, with its lowest 42% of atoms held and Si outermost. In rev-vdW-DF2 it had the lowest surface energy of 39 endings of 9 low-index faces that aren't polar, each in its smallest cell, at chemical potentials midway between those of the film's equilibria with its two neighbouring solids. In rev-vdW-DF2's tests of this slab with Cl, CO and an adatom, a finer k-mesh than the energies' moved an energy of adsorption by up to 0.004 eV (0.2%), a wider cell (where the site was the same) by 0.009 eV (0.5%), and more held layers by 0.07 eV (4.1%), where the percentages are of those energies' mean size.", "method": "Plane-wave PAW DFT in our DFT code. rev-vdW-DF2 made the structures and vibrations, from starts that learned potentials proposed, and r²SCAN+rVV10, optB88-vdW and RPBE are single points on those structures. optB88-vdW is close kin to rev-vdW-DF2, so their agreement shows little, and RPBE has no dispersion, so it binds large fragments too weakly. A star marks what is adsorbed. Each fragment is alone in its cell on a clean face, where a film that grows is crowded and rough. Energies are electronic, with no zero-point energy unless they say so. The slab is Hf48Si48, with its lowest 40 atoms held, in a cell of 2.14 nm² by 25 Å, with a dipole correction. Its k-mesh is 2×2 shifted for structures and 2×2 shifted for energies, which are extrapolated from a Gaussian smearing of 0.2 eV. Each energy had a search for lower electronic states. rev-vdW-DF2's also tested for a magnet, and the other methods have spin only where it found one. Wavenumbers are with the slab held still, so by the reduced mass the stretch of a bond to one of its atoms is too low, by up to about half where that atom is much the lighter. Reactants and products are each at their lowest found, and apart, from runs that aren't among those timed here. For a metal complex that any cycle doses, a whole silane, H2, O2, O3 and N2O, that is only among the forms in which it lands from the gas. Free molecules and solids were relaxed in rev-vdW-DF2 too, in cells and meshes of their own, and each method has one cutoff for them and the slab. Atoms count as bonded within 1.22 times the sum of their covalent radii plus 0.1 Å, and hollows of different stacking aren't told apart.", "search": "The learned potential PET-MAD began 18 scans and 40 guesses with the bonds half made, and refined the lowest, which it also tried at 24 other places. Another learned potential climbed from 32 copies of the lowest tops. DFT tried 3 of the lowest paths, and a lower one may exist. Moves between sites and conformers are taken to be faster than the step. One calculator jumped between all these structures, which is the likely cause of any warning on its trajectory's energy.", "known_errors": ["Against 15 barriers of small molecules on Ru, Rh, Ir and NiAl, derived from measurements (three are those of functionals that match molecular beams, one of them RPBE), the mean absolute error was 0.41 eV (46% of the mean size) in rev-vdW-DF2, 0.50 (55%) in r²SCAN+rVV10, 0.35 (39%) in optB88-vdW and 0.16 (18%) in RPBE. On average rev-vdW-DF2 put the 7 from the gas 0.56 eV (77%) too low, the 5 splittings on the surface 0.29 eV (31%) too low and the 3 recombinations 0.28 eV (22%) too high. In rev-vdW-DF2, 29 differences between them of over 0.2 eV (0.87 on average) were 58% off, and 86% had the right sign. So rev-vdW-DF2 missed our pass mark (0.2 eV and 25%, with differences under 50% off and 85% right in sign). RPBE met it. Trends between faces are barely tested. No measured case had a halogen, a precursor or a large ligand, or was on Mo or a silicide.", "In all 26 whole reactions that were checked against tabulated enthalpies (of metal halides, carbonyls and RuO₄), all four methods put the way from the gaseous precursor to the film too far uphill, by a mean 1.6 to 1.9 eV a molecule (47% to 57% of the mean size). Their spread doesn't show this error, and how it's shared among the steps is unknown.", "A random 162 steps were searched again on PET-MAD alone, about three times as hard and from another seed. In rev-vdW-DF2 its top was over 0.1 eV lower (about 14% of a typical barrier) in 24, and that much higher in 11. Only 10 of the lower ones were converged saddles that lead to the products, and those were at most 0.5 eV lower.", "As a test of the program alone, VASP made r²SCAN+rVV10 single points on the same structures for 1099 steps of smaller fragments without spin. Its barriers differed from our DFT code's by a mean 0.004 eV (0.6% of their mean size), and by at most 0.03."], "outcome": "The top is a saddle that was converged on DFT's forces, with a negative curvature along its mode. DFT relaxations from its two sides gave the structures before and after it. Those could stop at 0.05 eV/Å, so either may be a shelf and no true minimum.", "top_above_the_reactants_eV": {"rev-vdW-DF2": 0.86, "r²SCAN+rVV10": 0.94, "optB88-vdW": 0.92, "RPBE": 0.94, "range": "0.08 eV, 9% of their mean size (0.08 eV without RPBE)"}, "top_above_the_free_molecule_eV": {"rev-vdW-DF2": -1.94, "r²SCAN+rVV10": -2.14, "optB88-vdW": -1.96, "RPBE": 1.13, "range": "3.27 eV, 182% of their mean size (0.20 eV without RPBE)", "signs": "differ, but only by RPBE's"}, "reaction_energy_eV": {"rev-vdW-DF2": -0.2, "r²SCAN+rVV10": -0.17, "optB88-vdW": -0.14, "RPBE": -0.02, "range": "0.18 eV, 136% of their mean size (0.06 eV without RPBE)", "signs": "too near zero to tell"}, "rates": {"about": "By transition-state theory, at kT/h over the highest in free energy of the top and the two sides, with no tunnelling, diffusion or count of equivalent paths. Where two fragments meet, a constant is per site, and is to be multiplied by both coverages. The adsorbate's atoms vibrate harmonically on a rigid slab, with imaginary modes and those under 50 cm⁻¹ raised to that, which understates the entropy of what is loosely bound.", "°C": [200, 300, 400], "forward": {"rev-vdW-DF2_zero_point_change_to_the_top_eV": -0.19, "rev-vdW-DF2_prefactor_over_the_top_at_300_°C_per_s": "5.2e+12", "log10_rate_constant_per_s": {"rev-vdW-DF2": [5.5, 6.8, 7.8], "r²SCAN+rVV10": [4.6, 6.1, 7.1], "optB88-vdW": [4.9, 6.3, 7.3], "RPBE": [4.7, 6.1, 7.2], "range": [0.9, 0.7, 0.7], "range_without_RPBE": [0.9, 0.7, 0.7]}}, "backward": {"rev-vdW-DF2_zero_point_change_to_the_top_eV": -0.03, "rev-vdW-DF2_prefactor_over_the_top_at_300_°C_per_s": "1.2e+13", "log10_rate_constant_per_s": {"rev-vdW-DF2": [2.1, 4.1, 5.5], "r²SCAN+rVV10": [1.5, 3.6, 5.0], "optB88-vdW": [2.1, 4.1, 5.5], "RPBE": [3.2, 5.0, 6.2], "range": [1.7, 1.4, 1.2], "range_without_RPBE": [0.6, 0.5, 0.5]}}, "from_the_gas": {"about": "Of an ideal gas that is trapped at every collision, and then either leaves or takes this step, on 15 sites a nm².", "collisions_per_site_and_s_at_10_Pa": [4300.0, 3900.0, 3600.0], "log10_chance_per_collision": {"rev-vdW-DF2": [0.0, 0.0, 0.0], "r²SCAN+rVV10": [0.0, 0.0, 0.0], "optB88-vdW": [0.0, 0.0, 0.0], "RPBE": [-22.1, -20.1, -18.6], "range": [22.1, 20.1, 18.6], "range_without_RPBE": [0.0, 0.0, 0.0]}}}, "in_rev-vdW-DF2": {"apart": {"Hf(N(CH3)2)4*": "Hf to 3 Hf and 2 Si; N to 1 Hf (×3); C to 1 Hf; H to 1 Hf", "Hf(CH3NCH2)(N(CH3)2)3*": "Hf to 3 Hf and 2 Si; C to 2 Hf; H to 1 Hf; N to 1 Hf (×3)", "H*": "H to 2 Hf"}, "along_the_path": {"before": {"eV_against_the_top_on_the_structures_mesh": -0.86, "parting_C34–H36_Å": 1.11, "bonded": "Hf to 3 Hf and 2 Si; N to 1 Hf (×3); C to 1 Hf; H to 1 Hf"}, "top": {"eV_against_the_top_on_the_structures_mesh": 0.0, "parting_C34–H36_Å": 1.65, "bonded": "Hf to 3 Hf and 2 Si; N to 1 Hf (×3); C to 1 Hf; H to 1 Hf (×2)"}, "after": {"eV_against_the_top_on_the_structures_mesh": -1.02, "parting_C34–H36_Å": 2.43, "bonded": "Hf to 3 Hf and 2 Si; N to 1 Hf (×3); C to 2 Hf; H to 2 Hf; H to 1 Hf"}}, "at_the_top": {"bonds_to_the_slab_Å": {"Hf1–Si(s)": [2.82, 2.87], "Hf1–Hf(s)": [3.38, 3.53, 3.6], "N15–Hf(s)": [2.32], "N24–Hf(s)": [2.3], "N33–Hf(s)": [2.43], "C34–Hf(s)": [2.43], "H36–Hf(s)": [1.95], "H37–Hf(s)": [2.34]}, "own_bonds_Å": {"Hf1–N6": 2.08, "C2–N6": 1.45, "N6–C7": 1.46, "Hf1–N15": 2.25, "C11–N15": 1.49, "N15–C16": 1.48, "Hf1–N24": 2.33, "C20–N24": 1.49, "N24–C25": 1.49, "Hf1–N33": 2.29, "C29–N33": 1.48, "N33–C34": 1.45}, "bader_charge_e": -0.8, "bader_charges_e": {"Hf1": 2.12, "C2": 0.35, "N6": -1.15, "C7": 0.33, "C11": 0.27, "N15": -1.21, "C16": 0.27, "C20": 0.27, "N24": -1.19, "C25": 0.29, "C29": 0.3, "N33": -1.17, "C34": 0.07}, "work_function_eV": {"clean": 4.4, "with_it": 3.69}, "d_band_centre_of_the_bonded_atoms_when_clean_eV": 1.39, "largest_move_of_a_slab_atom_Å": 0.25, "wavenumbers_cm-1": "1098i 55 62 66 82 98 110 120 126 136 150 160 180 188 197 202 211 229 232 237 241 252 263 266 276 286 291 294 315 335 337 348 409 409 428 471 491 498 514 647 705 866 871 875 929 990 995 999 1041 1060 1061 1065 1067 1069 1070 1103 1111 1116 1118 1121 1128 1177 1179 1181 1224 1363 1371 1374 1382 1389 1395 1400 1403 1408 1411 1417 1423 1424 1430 1434 1436 1441 1445 1447 1448 1454 1464 1512 2702 2841 2850 2853 2870 2878 2881 2885 2888 2898 2930 2938 2938 2940 2955 2956 2962 2977 2992 2999 3036 3050 3055", "structure_Å": "Hf1 0.00 0.00 1.92; C2 -0.16 0.50 5.15; H3 0.09 1.54 4.91; H4 0.59 0.14 5.88; H5 -1.14 0.50 5.67; N6 -0.19 -0.34 3.97; C7 -0.45 -1.71 4.39; H8 -0.41 -2.42 3.55; H9 0.29 -2.05 5.14; H10 -1.45 -1.82 4.86; C11 -1.41 2.84 2.82; H12 -1.38 2.53 3.88; H13 -2.39 2.57 2.40; H14 -1.32 3.94 2.79; N15 -0.32 2.23 2.01; C16 0.96 2.75 2.55; H17 1.16 2.41 3.58; H18 1.81 2.44 1.91; H19 0.96 3.86 2.55; C20 2.30 -2.09 2.63; H21 1.59 -2.78 2.16; H22 3.31 -2.51 2.50; H23 2.09 -2.04 3.71; N24 2.21 -0.73 2.03; C25 3.05 0.12 2.91; H26 4.07 -0.31 3.00; H27 2.61 0.18 3.93; H28 3.17 1.13 2.50; C29 -3.03 -0.40 2.56; H30 -2.96 0.70 2.53; H31 -2.88 -0.74 3.60; H32 -4.06 -0.67 2.24; N33 -2.03 -1.00 1.64; C34 -2.22 -2.44 1.65; H35 -2.90 -2.75 2.46; H36 -3.29 -3.25 0.69; H37 -1.27 -3.02 1.81; Si(s) 0.47 0.50 -0.86; Hf(s) -2.10 -0.39 -0.71; Hf(s) -0.83 2.70 -0.20; Hf(s) 2.80 -0.84 -0.19; Si(s) 0.28 -1.87 -0.17; Hf(s) -1.72 -3.65 -0.40"}}, "notes": ["Whatever has over nine atoms other than H is in a wider cell than the rest. Each energy is taken against its own cell's clean slab.", "In RPBE the reactant lies above the free molecule at this structure, so that method's rates here mean little."], "run_times": ["a search for a fragment's poses with the learned potential PET-MAD (133 atoms): 2,326 s on 16 vCPUs (AMD EPYC).", "a search for a step's saddles with the learned potential PET-MAD (133 atoms): 1,264 s on 16 vCPUs (AMD EPYC).", "rev-vdW-DF2 search for a saddle and its ends in our DFT code, with the learned potential PET-MAD choosing the steps (133 atoms): 2,283 s on 16 vCPUs (AMD EPYC).", "rev-vdW-DF2 relaxation of a slab in our DFT code (96 atoms): 89 s on 16 vCPUs (AMD EPYC).", "rev-vdW-DF2 single point on a slab in our DFT code, with a search for lower electronic states, 3 runs (96 to 133 atoms): 130 to 1,048 s each on 16 vCPUs (AMD EPYC, Intel Xeon).", "r²SCAN+rVV10 single point on a slab in our DFT code, with a search for lower electronic states, 2 runs (96 to 133 atoms): 327 to 341 s each on 16 vCPUs (AMD EPYC, Intel Xeon).", "optB88-vdW single point on a slab in our DFT code, with a search for lower electronic states, 2 runs (96 to 133 atoms): 78 to 138 s each on 16 vCPUs (AMD EPYC, Intel Xeon).", "RPBE single point on a slab in our DFT code, with a search for lower electronic states, 2 runs (96 to 133 atoms): 66 to 85 s each on 16 vCPUs (AMD EPYC).", "searches for saddles and their ends with a learned potential, and not DFT (133 atoms): 31 s on one shared H100.", "rev-vdW-DF2 force constants of an adsorbate by finite differences in our DFT code, 7 runs (133 atoms): 1,386 to 2,663 s each on 16 vCPUs (AMD EPYC, Intel Xeon)."]}